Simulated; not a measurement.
{"formula": "AmTiSiO5", "space_group": "Cc", "property": "effective masses", "method": {"name": "r²SCAN+U without spin–orbit coupling or phonons, as the bare bands' conductivity masses, averaged over each edge's carriers at 300 K", "program": "The DFT code and BoltzTraP2 26.3.1"}, "notes": ["A carrier's mass is the harmonic mean over directions.", "The distance to the next band is the least at one k-point, among the states within 0.1 eV of the edge.", "The moments are held in their order, which a real crystal may have lost at 300 K. Another order, even of nearly the same energy, can halve or double a heavy mass.", "Values are capped at 50 mₑ. A heavier mass is only rough, and the interpolation's noise can make it far too light.", "These masses can depend strongly on the U, and with the same U two codes differed by a quarter in one of our tests. Real carriers in such a crystal may hop as small polarons, which are left out.", "In reality an actinide's 5f bands are much changed by spin–orbit coupling and by correlation, which are left out, so the figures for any edge that is made of them are only a rough guide.", "Coordinates of k are in the reciprocal axes of the conventional cell.", "The remaining notes are on the crystal's structure and ground state.", "Nearly all the compounds of Am from which the hull is built are copies of like elements' compounds, so a missing competing phase is likelier than usual.", "A partly filled 5f shell has several states in r²SCAN, and a calculation can end in one that is up to 0.1 eV per atom above the lowest, with another gap and another ranking of the magnetic orders. An order of the 5f electrons can distort a crystal far more here than it really does: in our tests it strained a cubic one by 3.5%. In our tests against measurement, r²SCAN bound trivalent americium too weakly, by about 0.8 eV for each Am atom, and tetravalent by 0.4. So it can make americium divalent where it really isn't.", "The ground state's moments on americium are the spins alone, without the orbital moments that spin–orbit coupling brings. In trivalent americium, the usual kind, the orbital moment cancels the spin, so americium may really have no moment.", "r²SCAN puts the filled 5f levels of americium too high and the empty ones too low, so the real gap may be much wider than r²SCAN's, as it was by 1.5 to 2 eV in our tests of three dioxides.", "r²SCAN+U can choose the wrong magnetic order, or give one to a crystal that really has none."], "caution": "Some of these results are doubtful; see the notes after them.", "values": {"electron_mass_mₑ": 25, "electron_masses_by_direction_mₑ": {"along b": 14, "along a": 23, "normal to the ab plane": "over 50"}, "electron_density_of_states_mass_mₑ": 22, "effective_density_of_conduction_states_at_300_K_per_cm3": 2.6e+21, "conduction_bottom_at": "zone-boundary point k = (0.5, 0.5, −0.5)", "distance_to_the_next_conduction_band_of_its_spin_eV": 1.02, "hole_mass_mₑ": 13, "hole_masses_by_direction_mₑ": {"along b": 7.7, "along a": 10, "normal to the ab plane": "over 50"}, "hole_density_of_states_mass_mₑ": 14, "effective_density_of_valence_states_at_300_K_per_cm3": 1.3e+21, "valence_top_at": "zone-boundary point k = (0.5, 0.5, 0)", "distance_to_the_next_valence_band_of_its_spin_eV": 0.18}, "structure": {"cell": {"a": 6.664, "b": 9.005, "c": 7.039, "beta": 112.85}, "sites": [["Am", "4a", 0, 0.1643, 0], ["Ti", "4a", 0.0087, 0.4963, 0.2729], ["Si", "4a", 0.0063, 0.1819, 0.5217], ["O", "4a", 0.0084, 0.4233, 0.0219], ["O", "4a", 0.1086, 0.2826, 0.3888], ["O", "4a", 0.1819, 0.0719, 0.6897], ["O", "4a", 0.3277, 0.4311, 0.8605], ["O", "4a", 0.4002, 0.2122, 0.1479]], "relaxed_in": "r²SCAN+U (U = 1.4 eV on Ti)", "starting_structure": "a guess, made by putting other elements into another crystal's structure, with its cell estimated from like compounds, by learned potentials and a fit to DFT's volumes"}, "ground_state": {"method": "r²SCAN+U", "program": "dft", "energy_above_hull_meV_per_atom": 0, "magnetic_order": "antiferromagnetic", "kind_of_order_is_decided_in_this_method": false}, "notes_on_the_results": {"notes": ["Electrons, whose edge lies at the zone-boundary point k = (0.5, 0.5, −0.5): 14.3 mₑ along b, 22.7 along a and 170 normal to the ab plane, with a harmonic mean of 25.1. Their density-of-states mass, with all bands and valleys, is 22.0 mₑ. At the edge's own wavevector, the next band of its spin lies 1.61 eV higher. Among the states within 0.1 eV of the edge, that vertical distance falls to about 1.02 eV.", "Holes, whose edge lies at the zone-boundary point k = (0.5, 0.5, 0): 7.71 mₑ along b, 10.4 along a and 410 normal to the ab plane, with a harmonic mean of 13.1. Their density-of-states mass, with all bands and valleys, is 14.0 mₑ. At the edge's own wavevector, the next band of its spin lies 0.30 eV lower. Among the states within 0.1 eV of the edge, that vertical distance falls to about 0.18 eV.", "The gap of these bands, 0.38 eV, is well under HSE06's, 1.07, so their edges may be other states than the real ones, or have other shapes.", "The real crystal may be a metal, without these band edges.", "The remaining notes are on the crystal's structure and ground state.", "The crystal's relaxation began in space group C2/c with 16 atoms in the primitive cell, and didn't keep that symmetry.", "The magnetic order is undecided, since the lowest states are too close to rank with confidence.", "The gap depends on the order: in r²SCAN+U and on the same k-points, another state, with a net moment of 7.0 μB per formula unit, has a gap that is 0.16 eV narrower."], "on_the_method": {"known_error": "We have no test on magnets or on bands as narrow as its electrons' and holes', whose masses depend strongly on the functional and the U, and whose real carriers often hop as small polarons."}}, "run_times": {"this_property": ["r²SCAN+U single point with band energies, 5 runs (16 atoms, 504 k-points, spin-polarised): from 3.0 min (bands at 1 k-point) to 8.8 min (bands at 320 k-points) on 16 vCPUs (Intel Xeon), summing to 30 min.", "BoltzTraP2, band interpolation and Boltzmann transport (16 atoms, 12 bands, 410 irreducible k-points): 5 s on 4 vCPUs (AMD EPYC).", "Together these used 8.0 vCPU-hours."]}}